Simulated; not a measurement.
{"material": "amorphous Ge₃₁Se₅₂Te₁₇", "family": "infrared chalcogenide glasses", "design": {"base": "Se", "second": "Te", "second_percent": 17, "third": "Ge", "third_percent": 31, "fourth": null, "fourth_percent": 0}, "nominal_atomic_percent": {"Ge": 31.0, "Se": 52.0, "Te": 17.0}, "method": "A learned potential (a NEP) cooled 6 melts of about 100 atoms (starting temperature 1200 K) at 0.7 K/ps, under 0.3 GPa, and another, PET-MAD, annealed them. r²SCAN+rVV10 then relaxed each glass's atoms and volume at 0 K. The melts were cooled under a load, which was chosen to bring six trial glasses near their measured densities. So fast a quench leaves more disorder than a real glass has, and the composition may really crystallise or unmix. VASP then calculated the cells in r²SCAN+rVV10 at one k-point, without spin. A cell counts as relaxed if no force is over 0.15 eV/Å. A learned potential proposes how the ions follow a strain or a field, and directions in which it slides are pinned. That can leave one cell's modulus a fifth too high. The moduli are Voigt's averages, an upper bound. Neighbours are counted within 0.4 Å of the sum of their covalent radii but not across four-membered rings, and their means are over the atoms. The mean bond length averages each kind of bond's median. The formation energy is from the elements' crystals and molecules, whose runs had their own cutoff and k-meshes, with no correction. The electrons' responses are plain r²SCAN's. The spectrum is of independent electrons on a finer mesh, with the empty bands raised by HSE06's shift. Tauc's line is fitted where α is 100,000 to 400,000 per cm. The index is at 1550 nm, from that spectrum alone. The index leaves out the defects' absorption, below the Tauc gap or under 0.25 eV in r²SCAN. A nearly gapless cell's index can be a fifth from the others'.", "check_against_measurements": {"summary": "Against measurements on chalcogenide films and glasses, this method's mean error, and its root-mean-square error in a change, were: density 3% low and 4% (32 cases, and 1 with no value); Young's modulus 14% low and 20% (32 cases); index 7% high and 11% (18 cases); dielectric constant κ 4% high and 24% (8 cases, and 2 with no value); Tauc gap 22% low and 29% (27 cases). Over amorphous materials of all sorts, they were 1% high and 2% for 50 bond lengths, and 1% high and 13% for 53 coordination numbers. Between like materials the Tauc gap did no better than predicting no change. There were too few cases to judge dielectric constant κ. No formation energy or thermal conductivity was compared.", "properties": {"density": {"bar": "met", "least_change_taken_as_resolved": "10%"}, "Young's modulus": {"bar": "missed, with an error in a change of 20%, against a bar of 13% and 44% for predicting no change", "least_change_taken_as_resolved": "22%"}, "refractive index": {"bar": "missed, with an error in a change of 11%, against a bar of 3.5% and 22% for predicting no change", "least_change_taken_as_resolved": "13%"}, "mean bond length": {"bar": "missed, with an error in a change of 2.7% among films, against a bar of 2% and 22% for predicting no change", "least_change_taken_as_resolved": "4%"}, "mean coordination number": {"bar": "missed, with an error in a change of 13% (15% among films), against a bar of 10% and 69% for predicting no change", "least_change_taken_as_resolved": "17%"}}, "failed": {"Tauc gap, between like materials": "an error in a change of 29%, against a bar of 9% and 24% for predicting no change"}}, "remarks": ["Tauc's line is fitted to the cells' mean r²SCAN spectrum of independent electrons, raised by that much, where α is 100,000 to 400,000 cm⁻¹."], "density_g_per_cm3": {"mean": 4.461, "standard_error": 0.037, "cells": 6}, "youngs_modulus_gpa": {"mean": 16.344, "standard_error": 0.851, "cells": 6}, "refractive_index": {"mean": 2.779, "standard_error": 0.042, "cells": 4}, "static_dielectric_constant": {"mean": 10.859, "standard_error": 0.425, "cells": 4}, "tauc_gap_ev": {"mean": 1.199, "standard_error": 0.057, "cells": 4}, "mean_coordination": {"mean": 2.633, "standard_error": 0.007, "cells": 6}, "mean_bond_length_angstrom": {"mean": 2.443, "standard_error": 0.002, "cells": 6}, "formation_energy_ev_per_atom": {"mean": -0.14, "standard_error": 0.002, "cells": 6}, "reuss_lower_bound_on_youngs_modulus_gpa": 13.812, "neighbours": {"Ge": {"Ge": {"number": 0.075, "median_distance_angstrom": 2.513}, "Se": {"number": 3.204, "median_distance_angstrom": 2.386}, "Te": {"number": 0.629, "median_distance_angstrom": 2.609}}, "Se": {"Ge": {"number": 1.91, "median_distance_angstrom": 2.386}, "Te": {"number": 0.128, "median_distance_angstrom": 2.565}}, "Te": {"Ge": {"number": 1.147, "median_distance_angstrom": 2.609}, "Se": {"number": 0.392, "median_distance_angstrom": 2.565}, "Te": {"number": 0.549, "median_distance_angstrom": 2.763}}}, "spectrum": {"note": "Near and below the gap it includes the defect states that so fast a quench leaves.", "photon_energy_ev": [0.2, 0.7, 1.2, 1.7, 2.2, 2.7, 3.2, 3.7, 4.2], "epsilon_2": [0.0, 0.0, 0.059, 1.518, 3.725, 5.746, 6.554, 6.676, 6.678]}, "notes_on_the_results": {"remarks": ["HSE06's highest filled and lowest empty levels at Γ, which may be a defect's, lie 1.30, 1.24, 1.20, 1.39 eV apart in the cells. It puts the six levels on each side of the gap 0.49 eV further apart, on average, than r²SCAN does.", "The cells' own indices are 2.795, 2.746, 2.883, 2.688, and those cells' mean density is 4.491 g/cm³."]}, "run_times": ["melt and quench on a learned NEP in LAMMPS, and an anneal on PET-MAD-S 1.6, 6 runs (100 atoms): 900 to 1,149 s each on 4 vCPUs (AMD EPYC).", "r²SCAN+rVV10 relaxation in VASP, 6 runs (100 atoms): 387 to 1,464 s each on 16 vCPUs (AMD EPYC, Intel Xeon).", "r²SCAN response to a field in VASP, 4 runs (100 atoms): 1,895 to 2,619 s each on 16 vCPUs (AMD EPYC, Intel Xeon).", "r²SCAN+rVV10 force constants in VASP, 4 runs (100 atoms): 375 to 972 s each on 16 vCPUs (AMD EPYC, Intel Xeon).", "r²SCAN+rVV10 elastic constants in VASP, 6 runs (100 atoms): 703 to 1,572 s each on 16 vCPUs (AMD EPYC, Intel Xeon).", "HSE06 levels in VASP, 4 runs (100 atoms): 200 to 372 s each on 16 vCPUs (AMD EPYC, Intel Xeon).", "r²SCAN optical spectrum in VASP, 4 runs (100 atoms): 426 to 1,044 s each on 16 vCPUs (AMD EPYC, Intel Xeon)."]}